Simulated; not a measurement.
{"formula": "BaPdTlPb", "space_group": "Cmc2_1", "property": "orbital make-up of the electronic states", "method": {"name": "r²SCAN, with Löwdin's projections of the states", "program": "our DFT code", "known_error": "In our tests on 61 crystals, our DFT code and VASP agreed within 0.05 eV on a centre and 1 point on a share nine times in ten, but another choice of orbitals often changes a share by 10 to 60% of itself, and typically moves a centre by 0.1 eV, or by 0.3 for an early metal's d and 0.7 for a metal's p."}, "notes": ["Our DFT code projects the states on free atoms' orbitals, made orthogonal by Löwdin's method, and our own script averages over energy, so counts and shares are approximate.", "A shell's centre is the mean energy of the middle 80% of its filled states, over all its element's atoms, and its marks are the means around their 10% and 90% points. Its count includes its share of the bonds, so a formally empty shell has one too.", "Energies are from the Fermi level, and states are counted down to −12 eV, or −17 for Ba 5p, Tl 6s, Tl 6p, Pb 6s and Pb 6p. A shell may have gaps between its marks, so its centre is a mean and needn't be a level. Weight in a distant band can pull a mark far out, and the centre too.", "Densities of states are of both spins, and are converged to about 5%, except beside narrow peaks and in dips. Those at the Fermi level are averaged over about 0.1 eV, so beside a steep edge they take in its tail.", "The rest of the states lies in shells that aren't named, such as most elements' outer s, or in no orbital, as between the atoms. Most metals' empty p shells aren't projected on, so their neighbours' counts and shares take in part of that weight.", "The empty d shell of Ba is projected on for the shares, and not for the counts.", "The d shell of Ba is wide enough to take in part of the neighbours' states, so its weight at the Fermi level can be too high.", "These states are calculated without spin–orbit coupling, which would split Ba 5p, Pb 6p and Tl 6p."], "values": {"filled_shells": {"Ba 5p": {"electrons_per_atom": 5.9, "centre_eV": -14.16, "lower_mark_eV": -14.4, "upper_mark_eV": -13.8}, "Pd 4d": {"electrons_per_atom": 9.4, "centre_eV": -2.76, "lower_mark_eV": -3.6, "upper_mark_eV": -1.8}, "Tl 6s": {"electrons_per_atom": 1.6, "centre_eV": -6.22, "lower_mark_eV": -8.2, "upper_mark_eV": -1.8}, "Tl 6p": {"electrons_per_atom": 2.1, "centre_eV": -2.3, "lower_mark_eV": -8.2, "upper_mark_eV": -0.4}, "Pb 6s": {"electrons_per_atom": 1.7, "centre_eV": -8.49, "lower_mark_eV": -9.8, "upper_mark_eV": -3.8}, "Pb 6p": {"electrons_per_atom": 2.9, "centre_eV": -2.16, "lower_mark_eV": -5.9, "upper_mark_eV": -0.4}}, "states_at_the_fermi_level_per_eV_per_atom": 0.46, "mean_states_per_eV_per_atom_in_ranges_from_the_fermi_level": {"−1.5 to 0 eV": 0.56, "−0.3 to 0 eV": 0.49, "0 to 0.3 eV": 0.41, "0 to 1.5 eV": 0.44}, "shares_at_the_fermi_level_percent": {"Pb 6p": 32, "Tl 6p": 22, "Ba 5d": 20, "Pd 4d": 13, "Tl 6s": 4, "Pb 6s": 3, "the rest": 7}, "states_at_the_fermi_level_per_eV_per_atom_of_its_element": {"Ba 5d": 0.36, "Pd 4d": 0.23, "Tl 6s": 0.076, "Tl 6p": 0.4, "Pb 6s": 0.049, "Pb 6p": 0.6}}, "structure": {"cell": {"a": 4.591, "b": 12.202, "c": 8.201}, "sites": [["Ba", "4a", 0, 0.0549, 0], ["Pd", "4a", 0, 0.2194, 0.4956], ["Tl", "4a", 0, 0.3466, 0.1954], ["Pb", "4a", 0, 0.3377, 0.8004]], "relaxed_in": "r²SCAN", "starting_structure": "a calculated one from the Open Quantum Materials Database"}, "ground_state": {"method": "r²SCAN", "program": "our DFT code", "energy_above_hull_meV_per_atom": 0, "magnetic_order": "none"}, "notes_on_the_results": {"notes": ["Within 1.5 eV of the Fermi level the density of states, per eV and atom and averaged over about 0.1 eV, is highest (0.63) at −0.75 eV. Within 1.5 eV of the Fermi level it is lowest (0.38) at the lower end of that range."]}, "run_times": {"this_property": ["Our DFT code, r²SCAN single point with density of states, 2 runs (8 atoms, 320 k-points, 1,800-point k-mesh for the density of states): 36 to 37 s each on 16 vCPUs (AMD EPYC).", "Of these, the runs added for the analysis of the shells (methods run: r²SCAN) used 9.6 vCPU-minutes.", "Of these, the runs added for the analysis of the Fermi level (methods run: r²SCAN) used 9.9 vCPU-minutes.", "A calculation may also rest on runs that weren't added for it."]}}